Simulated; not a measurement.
{"formula": "LaBiOSe2", "space_group": "P4/nmm", "property": "point defect", "of": {"defect": "Se vacancy", "site": ["Se", "2c", 0.25, 0.25, 0.8121]}, "method": {"name": "DD-RSH-CAM supercell at one k-point, with the atoms held where r²SCAN+rVV10 left them after a search in PBEsol, and corrected for its size", "program": "VASP 6.6.1, with our DFT code for the band gap and the permittivities, and pydefect 0.10.1 for the correction", "known_error": "Seven anion vacancies' levels were 0.2 eV from measured ones on average."}, "notes": ["The remaining notes are on the crystal's structure and ground state.", "The ground state's two gaps alone don't show whether spin–orbit coupling has inverted the bands.", "Without spin–orbit coupling, the gap in r²SCAN+rVV10 of a compound of Pb, Bi or Po can be far wider than the real one, as it is in PbTe and Bi₂Te₃.", "With spin–orbit coupling a gap in r²SCAN+rVV10 is usually too narrow, unless the bands are inverted, so it needn't be nearer the real one than the gap without."], "caution": "Some of these results are doubtful; see the notes after them.", "structure": {"origin_choice": 2, "cell": {"a": 4.122, "c": 14.644}, "sites": [["La", "2c", 0.25, 0.25, 0.0829], ["Bi", "2c", 0.25, 0.25, 0.6328], ["O", "2a", 0.75, 0.25, 0], ["Se", "2c", 0.25, 0.25, 0.3978], ["Se", "2c", 0.25, 0.25, 0.8121]], "relaxed_in": "r²SCAN+rVV10", "starting_structure": "a calculated one from the Materials Project"}, "values": {"host_band_gap_eV": 0.92, "stable_charges": [2, 1, 0], "further_charges_may_be_stable": true, "transition_levels": [{"charges": "+2/+1", "above_valence_band_eV": 0.92, "below_conduction_band_eV": 0.0, "kind": "shallow donor"}, {"charges": "+1/0", "above_valence_band_eV": 0.92, "below_conduction_band_eV": 0.0, "kind": "shallow donor"}]}, "ground_state": {"method": "r²SCAN+rVV10", "program": "our DFT code", "energy_above_hull_meV_per_atom": 0, "magnetic_order": "none"}, "notes_on_the_results": {"notes": ["By its imaginary polar vibration the perfect crystal would distort at 0 K, and these numbers are for the undistorted form.", "Charges from +2 to 0 were calculated, in a supercell of 80 atoms whose images lie 11.7 Å apart. There, at one mean-value k-point, away from Γ, VASP relaxed six defect structures with PBEsol, and then, with r²SCAN+rVV10, the best at each charge that the defect held. A relaxation stops, often at its first step in the second functional, once it is predicted to gain under 4 meV more in the first or 8 meV in the second, and that gain is counted. One that runs out of steps may have up to 50 meV left. The size correction (after Kumagai and Oba) uses a static permittivity taken as 20 to over 200 by axis. In our DFT code's perturbation theory with r²SCAN a polar vibration is imaginary, at 30i cm⁻¹, so the crystal has no static permittivity of its own, and that vibration is taken as real and very soft. Of two sites it is on the one that is lowest at a charge of +2, by 0.93 eV in PBEsol. Its other charges were started only there, and on another site its levels may differ.", "VASP then ran DD-RSH-CAM on three of the defect's structures and on the perfect cell, with the atoms held. Those are the states that were stable in r²SCAN or might become so, and the hybrid hasn't tested any other charge. The valence-band top is the perfect cell's highest level, moved by r²SCAN's step from its k-point to the true top, and the gap of 0.9 eV is DD-RSH-CAM's by our DFT code. These values leave out spin–orbit coupling, which narrows the ground state's gap by 0.54 eV. DD-RSH-CAM's share of exact exchange falls from 100% at short range to 7% at long range, which is the inverse of the crystal's electronic permittivity, and is half way between at 0.4 Å.", "As the Fermi level rises through the gap, the defect's charge goes from +2 to +1, then 0. (+2/+1) is shallow: no deeper state of its electron was found, and a hydrogen-like model with a calculated band mass of 0.21 free-electron masses binds it by under 0.01 eV. (+1/0) is shallow: no deeper state of its electron was found, and a hydrogen-like model with a calculated band mass of 0.21 free-electron masses binds it by under 0.01 eV. No negative state was found to be stable in the gap.", "Counting from the valence-band top, the study from r²SCAN+rVV10's energies, in HSE06's gap of 1.0 eV, has (+2/+1) shallow, under 0.01 eV from the conduction-band bottom by a hydrogen-like model; (+1/0) shallow, under 0.01 eV from the conduction-band bottom by a hydrogen-like model.", "At a charge of +2, its nearest Bi (at first 2.63 Å away) moves about 0.8 Å outwards.", "In DD-RSH-CAM some of the charge is in a band at a charge of +1, so that state is left out.", "No run was made at a negative charge, since the search stops where PBEsol shows no level of the defect's own for more electrons, so such a state isn't ruled out.", "These further numbers aren't settled. A state at a charge of +1 isn't counted, since some of the charge is in a band. If it is counted, then by DD-RSH-CAM's own states, at +2, +1 and 0, (+2/+1) lies 0.66 eV inside the conduction band. The energy of so spread an electron depends on the cell. At its one k-point, the perfect crystal's lowest empty level lies 0.77 eV above the conduction-band bottom, and the electron gains up to 0.10 eV by exchange with itself.", "A shallow level's depth isn't the hybrid's own, since the model takes its mass and permittivity from the study in r²SCAN. In our tests on nine oxides of Zn, Cd or main-group metals, DD-RSH-CAM's gap was always wider than the measured one, by 0.7 eV on average. So this gap may be too wide, and levels may lie nearer one edge or both than is given."]}, "run_times": {"this_property": ["Our DFT code, r²SCAN DFPT permittivity and Born charges with their ground state (10 atoms, 128 k-points, 432-point k-mesh for the density and further k-points of its own for the field's response): 51 s on 16 vCPUs (AMD EPYC).", "Our DFT code, RPA@r²SCAN dielectric matrix at one q-point with its ground state (10 atoms, 4 k-points, 1,038 empty bands, 150 eV screening cutoff): 38 s on 16 vCPUs (Intel Xeon).", "Our DFT code, DD-RSH-CAM single point (10 atoms, 98 k-points): 2.1 min on 16 vCPUs (Intel Xeon).", "Our DFT code, DD-RSH-CAM's screened stand-in single point with band energies (10 atoms, 98 k-points, bands at 2 k-points): 3.6 min on 16 vCPUs (Intel Xeon).", "Our DFT code, r²SCAN single point, 2 runs (10 atoms): 10 s (32 k-points) and 21 s (243 k-points) on 4 vCPUs (AMD EPYC).", "Our DFT code, r²SCAN single point with band energies, 4 runs (10 atoms): from 10 s (98 k-points, bands at 4 k-points) to 30 s (128 k-points, bands at 79 k-points) on 4 vCPUs (AMD EPYC), summing to 79 s.", "Our DFT code, HSE06 single point with band energies (10 atoms, 98 k-points, bands at 3 k-points): 2.5 min on 16 vCPUs (Intel Xeon).", "Our DFT code, r²SCAN DFPT Γ-point phonons, permittivity and Born charges with their ground state (10 atoms, 128 k-points, 432-point k-mesh for the density and further k-points of its own for the field's response): 6.7 min on 4 vCPUs (Intel Xeon 6975P-C).", "Our DFT code, r²SCAN DFPT Γ-point phonons with their ground state (10 atoms, 392 k-points): 6 s on one H100 GPU.", "pydefect, finite-size charge corrections, 8 runs: 3 to 4 s each on 4 vCPUs (AMD EPYC), summing to 28 s.", "Its runs, timed or not, include those on the perfect crystal, and the semilocal search for the defect's structures."]}}